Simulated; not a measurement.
{"material": "amorphous Al₆₂Hf₃₈ oxide", "nominal_atomic_percent": {"Al": 23.05, "Hf": 14.13, "O": 62.83}, "how_its_cells_were_made": "The learned potential PET-MAD-S 1.6 cooled 6 melts of about 100 atoms (starting temperature 3900 to 4100 K) at 85 to 91 K/ps, with its pressure corrected to DFT's, to 45% of their starting temperature, and then to 300 K in a few ps. VASP, in r²SCAN+rVV10 without spin, then relaxed each glass's atoms and volume at 0 K. Springs kept the hot anions from pairing. So fast a quench leaves more disorder than a real glass has, and the composition may really crystallise or unmix.", "cell": "Number 4 of 6. One cell's values scatter about the glass's.", "atoms_in_the_cell": {"Al": 24, "Hf": 14, "O": 64}, "structure": {"method": "A learned potential's quench, last relaxed in r²SCAN+rVV10 by our DFT code.", "cubic_cell_side_angstrom": 10.519, "positions_angstrom": {"Al": [[0.31, 7.46, 3.44], [5.42, 9.84, 1.56], [7.51, 7.75, 0.2], [3.69, 1.05, 9.98], [8.77, 2.84, 3.13], [4.43, 8.27, 4.25], [6.9, 4.47, 6.51], [9.23, 3.12, 8.02], [10.46, 8.08, 7.43], [5.66, 5.55, 3.65], [3.85, 1.38, 6.82], [6.26, 5.54, 9.69], [3.27, 7.62, 7.05], [7.84, 6.78, 7.62], [0.5, 1.54, 0.57], [3.18, 2.5, 4.1], [9.93, 5.89, 9.79], [5.95, 2.68, 8.89], [9.63, 8.77, 1.11], [1.64, 8.04, 9.95], [0.73, 1.65, 3.41], [2.68, 3.61, 10.29], [8.15, 5.18, 1.86], [4.27, 4.32, 6.5]], "Hf": [[4.91, 8.39, 9.44], [0.7, 0.35, 8.31], [3.97, 6.22, 1.34], [7.79, 0.53, 9.48], [6.14, 0.86, 4.13], [5.66, 2.78, 1.42], [6.46, 9.52, 6.77], [0.73, 4.42, 1.9], [8.02, 7.71, 4.55], [9.1, 1.03, 5.65], [2.42, 9.57, 1.95], [1.51, 5.3, 7.82], [9.68, 4.78, 5.25], [1.63, 9.91, 5.3]], "O": [[2.63, 4.91, 0.97], [7.16, 5.99, 0.63], [1.45, 7.29, 6.98], [7.49, 3.47, 2.02], [10.21, 4.41, 8.67], [1.56, 8.73, 3.56], [2.99, 8.36, 8.76], [9.38, 4.61, 3.21], [5.03, 8.11, 7.39], [10.01, 2.66, 4.56], [7.9, 5.91, 5.86], [1.1, 6.21, 2.61], [4.35, 9.54, 2.99], [1.8, 3.19, 3.26], [6.17, 9.89, 8.81], [1.08, 3.16, 0.28], [5.62, 3.44, 7.28], [7.07, 5.26, 8.12], [10.51, 9.67, 6.55], [1.45, 0.76, 1.88], [1.95, 0.88, 9.76], [4.7, 6.36, 9.97], [8.19, 9.54, 0.39], [10.02, 2.17, 2.07], [9.87, 0.93, 9.87], [6.21, 1.48, 10.35], [5.93, 8.32, 0.89], [6.9, 7.45, 9.09], [5.12, 4.67, 2.21], [5.71, 3.92, 10.12], [7.99, 0.33, 7.39], [0.83, 4.6, 6.12], [0.42, 8.97, 8.9], [6.36, 0.63, 2.18], [9.61, 4.95, 0.78], [6.05, 8.25, 4.89], [4.36, 6.77, 3.34], [10.47, 0.28, 4.34], [2.4, 0.91, 4.26], [4.77, 2.26, 3.38], [7.79, 2.52, 8.83], [2.98, 7.9, 0.82], [7.66, 10.12, 4.89], [9.26, 7.34, 0.18], [5.15, 0.49, 5.93], [10.2, 1.79, 7.29], [2.75, 3.94, 8.59], [1.14, 6.36, 9.64], [8.04, 8.24, 6.62], [9.97, 6.91, 4.88], [7.63, 2.09, 4.34], [0.81, 8.95, 0.86], [2.35, 0.42, 6.98], [4.11, 10.15, 0.39], [9.33, 8.28, 2.82], [9.52, 6.75, 8.12], [3.76, 2.44, 0.53], [7.28, 6.22, 3.27], [3.47, 2.86, 5.83], [5.55, 4.82, 5.26], [8.45, 3.55, 6.44], [4.45, 1.56, 8.47], [3.46, 5.81, 6.92], [3.26, 8.6, 5.51]]}}, "density": {"method": "The volume that VASP's r²SCAN+rVV10 gave after the learned potential's quench.", "known_error": "It was 4% from the measured density (root mean square) in 45 oxide glasses and dense films.", "g_per_cm3": 5.95}, "thermal_conductivity": {"method": "Calculated by the harmonic theory of Allen and Feldman, in r²SCAN+rVV10 without spin, by our plane-wave PAW DFT code. That relaxed the cell's atoms again at its volume, to 0.003 eV/Å, and found its force constants by perturbation theory, at 500 eV and Γ. They were interpolated to 4×4×4 wavevectors, with the long-ranged forces of the Born charges. A mode's diffusivity sums its couplings to the others by the heat flux, and we gave that sum's delta function a Gaussian's standard deviation of 1.4 meV, which is four spacings of the lower half of the modes. The modes have Bose–Einstein statistics, and the structure is frozen at every temperature. Anharmonicity, the long free paths of sound waves, any electrons' heat and a film's interfaces are left out.", "known_error": "It usually reads low, and it failed its check on films. For about 55 bulk oxide glasses at room temperature, it gave a median 0.8 of the measured value, and 0.65 to 1.1 for eight in ten. About a quarter of those were measured as diffusivities, which we multiplied by our own heat capacities. For 19 oxide and nitride films the median was 0.8 too, but that range was 0.5 to 1.6, and it predicted the changes between one laboratory's films no better than assuming none. In–Zn and In–Ga–Zn oxides read 0.45 to 0.75, and no oxide of Hf or Zr could be checked. Other temperatures are nearly unchecked, and the cold values can be much lower still, as Si₃N₄'s was at 100 K.", "at_300_k_w_per_m_k": 0.931, "along_x_y_and_z_at_300_k_w_per_m_k": [0.907, 0.9, 0.986], "by_temperature_w_per_m_k": {"100 K": 0.363, "150 K": 0.558, "200 K": 0.717, "250 K": 0.84, "300 K": 0.931, "400 K": 1.05, "500 K": 1.12, "600 K": 1.16}}, "dielectric_response": {"method": "Perturbation theory in r²SCAN+rVV10 by our DFT code, on a shifted 2×2×2 mesh, with the ions' part from the harmonic modes at Γ. One soft mode can dominate that part in a cell.", "known_error": "These weren't themselves checked against measurements. In 356 oxide cells both constants were a median 2% above those of a method in VASP, whose static constant erred by about 25% against measured oxides. That one was 1.6 to 1.8 times too high for five of nine films with much La or Zr, and only 0.4 to 0.6 of the four highest measured constants, those of Nb₂O₅, SrTa₂O₆, LaLuO₃ and a bismuth borate.", "electronic_dielectric_constant": 3.44, "static_dielectric_constant": 11.4, "mean_born_charges_e": {"Al": 2.88, "Hf": 4.65, "O": -2.1}}, "run_times": ["r²SCAN+rVV10 relaxation, perturbation theory with a field and Allen–Feldman sums in our DFT code (102 atoms): 526 s on 16 vCPUs (AMD EPYC)."]}